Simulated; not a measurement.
{"series": "Ni(CH2CHCH2)2* + H* → Ni(CH2CHCH2)* + CH3CHCH2* on NiSi(111)", "what_changes": "the layer that covers the face", "about": "These values are gathered from the members' own records, and the series may have further members that aren't given here. A pair of members is compared in the methods that have both. The methods disagree on it if two put it in opposite orders, each by more than any stated margin, and it's otherwise too close to tell if one is within that margin. Signs are counted likewise. A percentage is null where the mean size is within the margin. Agreement between methods doesn't show that they're right.", "quantities": [{"quantity": "the top above the reactants, in eV", "methods_and_checks": ["Plane-wave PAW DFT. rev-vdW-DF2 made the structures and vibrations, from starts that learned potentials proposed, and r²SCAN+rVV10, optB88-vdW and RPBE are single points on those structures. optB88-vdW is close kin to rev-vdW-DF2, so their agreement shows little. RPBE has no dispersion, so it binds large fragments too weakly, to the slab and to each other. A star marks what is adsorbed. Energies are electronic, with no zero-point energy unless they say so. PET-MAD ran with D3 dispersion. A covered cell keeps its whole layer, and no barrier to getting through that is counted. Against 15 barriers of small molecules on Ru, Rh, Ir and NiAl, derived from measurements (three are those of functionals that match molecular beams, one of them RPBE), the mean absolute error was 0.41 eV (46% of the mean size) in rev-vdW-DF2, 0.50 (55%) in r²SCAN+rVV10, 0.35 (39%) in optB88-vdW and 0.16 (18%) in RPBE. On average rev-vdW-DF2 put the 7 from the gas 0.56 eV (77%) too low, the 5 splittings on the surface 0.29 eV (31%) too low and the 3 recombinations 0.28 eV (22%) too high. In rev-vdW-DF2, 29 differences between them of over 0.2 eV (0.87 on average) were 58% off, and 86% had the right sign. So rev-vdW-DF2 missed our pass mark (0.2 eV and 25%, with differences under 50% off and 85% right in sign). RPBE met it. Trends between faces are barely tested. No measured case had a halogen, a precursor or a large ligand, or was on Mo or a silicide. That check is of clean faces. Among spectators only two values were checked, water's binding among O on Ru and CO's barrier to burning among O on Rh (with 0.44 of a layer, against the measured 0.5), and the mean absolute error was 0.18 eV (20% of the mean size) in rev-vdW-DF2, 0.33 (37%) in r²SCAN+rVV10, 0.18 (21%) in optB88-vdW and 0.27 (30%) in RPBE. These are too few for a pass."], "members": [{"member": "none", "rev-vdW-DF2": 1.5, "r²SCAN+rVV10": 1.76, "optB88-vdW": 1.55, "RPBE": 1.68}, {"member": "H*, 3 in the cell, or 2.6 a nm²", "note": "Its own record lists doubts. ", "rev-vdW-DF2": 0.62, "r²SCAN+rVV10": 0.7, "optB88-vdW": 0.63, "RPBE": 0.59}], "agreement": {"margin": 0.05, "all methods but RPBE": {"on_each_member's_sign": {"agree": 2, "disagree": 0}, "on_each_pair's_order": {"agree": 1, "disagree": 0}}, "all methods": {"on_each_member's_sign": {"agree": 2, "disagree": 0}, "on_each_pair's_order": {"agree": 1, "disagree": 0}}, "r²SCAN+rVV10 against rev-vdW-DF2": {"on_each_member's_sign": {"agree": 2, "disagree": 0}, "on_each_pair's_order": {"agree": 1, "disagree": 0}, "mean_difference": 0.17, "mean_absolute_difference_as_percent_of_the_mean_size": 16.0, "mean_absolute_difference_in_changes_between_members_as_percent_of_their_mean_size": 20.5}, "optB88-vdW against rev-vdW-DF2": {"on_each_member's_sign": {"agree": 2, "disagree": 0}, "on_each_pair's_order": {"agree": 1, "disagree": 0}, "mean_difference": 0.03, "mean_absolute_difference_as_percent_of_the_mean_size": 2.8, "mean_absolute_difference_in_changes_between_members_as_percent_of_their_mean_size": 4.5}, "RPBE against rev-vdW-DF2": {"on_each_member's_sign": {"agree": 2, "disagree": 0}, "on_each_pair's_order": {"agree": 1, "disagree": 0}, "mean_difference": 0.075, "mean_absolute_difference_as_percent_of_the_mean_size": 9.9, "mean_absolute_difference_in_changes_between_members_as_percent_of_their_mean_size": 23.9}}}]}